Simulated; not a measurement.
{"material": "amorphous Al₇₀Si₂₂Sr₈ oxide", "family": "silicate glasses and oxynitrides", "design": {"base": "Al", "second": "Sr", "second_percent": 8, "third": "Si", "third_percent": 22, "fourth": null, "fourth_percent": 0, "nitrogen": 0}, "nominal_atomic_percent": {"Al": 27.24, "O": 61.09, "Si": 8.56, "Sr": 3.11}, "method": "One cell of this glass, which learned potentials quenched from the melt and DFT then relaxed. One cell's values scatter about the glass's. Springs kept the hot anions from pairing. So fast a quench leaves more disorder than a real glass has, and the composition may really crystallise or unmix. VASP then calculated the cells in r²SCAN+rVV10 at one k-point, without spin. A cell counts as relaxed if no force is over 0.15 eV/Å. A learned potential proposes how the ions follow a strain or a field, and directions in which it slides are pinned. That can leave one cell's modulus a fifth too high. The moduli are Voigt's averages, an upper bound. Neighbours are counted within 1.32 times the cation's usual distance to its three nearest anions, and their means are over the cations. The mean bond length averages each kind of bond's median. The formation energy is from the elements' crystals and molecules, whose runs had their own cutoff and k-meshes, with no correction. The electrons' responses are plain r²SCAN's. The spectrum is of independent electrons on a finer mesh, with the empty bands raised by HSE06's shift. Tauc's line is fitted where α is 30,000 to 200,000 per cm, and no gap is given where it ends well below the cells' lowest transitions. The index is at 633 nm, from ε∞ in a finite field, with that spectrum's dispersion.", "check_against_measurements": {"summary": "Against measurements on dense films and bulk glasses of oxides and oxynitrides, this method's mean error, and its root-mean-square error in a change, were: density 1% low and 5% (45 cases); Young's modulus 18% low and 21% (29 cases); index 1% high and 3% (34 cases); dielectric constant κ 3% low and 37% (76 cases); Tauc gap 13% low and 23% (31 cases, and 1 with no value). Over amorphous materials of all sorts, they were 1% high and 2% for 50 bond lengths, and 1% high and 13% for 53 coordination numbers. No formation energy or thermal conductivity was compared.", "properties": {"density": {"bar": "met", "least_change_taken_as_resolved": "12%"}, "Young's modulus": {"bar": "missed, with an error in a change of 21% (23% among films), against a bar of 11% and 64% for predicting no change", "least_change_taken_as_resolved": "26%"}, "refractive index": {"bar": "missed, with an error in a change of 4.1% among films, against a bar of 3.5% and 19% for predicting no change", "least_change_taken_as_resolved": "7%"}, "dielectric constant κ": {"bar": "missed, with an error in a change of 37% (45% among films), against a bar of 15% and 90% for predicting no change", "least_change_taken_as_resolved": "45%"}, "Tauc gap": {"bar": "missed, with an error in a change of 23%, against a bar of 9% and 39% for predicting no change", "least_change_taken_as_resolved": "26%"}, "mean bond length": {"bar": "missed, with an error in a change of 2.7% among films, against a bar of 2% and 22% for predicting no change", "least_change_taken_as_resolved": "4%"}, "mean coordination number": {"bar": "missed, with an error in a change of 13% (15% among films), against a bar of 10% and 69% for predicting no change", "least_change_taken_as_resolved": "17%"}}}, "atoms_in_the_cell": {"Al": 28, "O": 63, "Si": 9, "Sr": 3}, "density_g_per_cm3": 2.834, "youngs_modulus_gpa": 81.833, "mean_coordination": 4.275, "mean_bond_length_angstrom": 1.825, "formation_energy_ev_per_atom": -3.145, "static_dielectric_constant": 7.51, "refractive_index": 1.591, "tauc_gap_ev": 5.869, "bulk_modulus_gpa": 56.432, "shear_modulus_gpa": 32.517, "electronic_dielectric_constant": 2.496, "hse06_gap_between_levels_at_gamma_ev": 5.245, "failures": [], "structure_from_the_learned_potential": {"cubic_cell_side_angstrom": 11.039, "positions_angstrom": {"Al": [[5.696, 4.75, 0.884], [2.338, 1.673, 7.548], [2.594, 8.553, 3.623], [3.744, 2.086, 4.851], [2.637, 6.028, 1.359], [4.722, 8.243, 8.417], [10.559, 1.133, 7.31], [8.51, 6.104, 0.812], [7.553, 1.611, 7.373], [6.734, 9.933, 6.29], [6.462, 3.188, 9.131], [1.379, 9.589, 7.135], [5.293, 7.103, 10.9], [6.197, 10.102, 0.941], [1.053, 2.011, 3.256], [2.704, 10.152, 9.447], [6.458, 3.586, 3.56], [3.336, 8.859, 1.102], [4.783, 3.492, 6.637], [7.758, 9.409, 3.745], [5.747, 0.061, 9.132], [9.778, 9.221, 6.055], [6.365, 5.881, 7.869], [2.072, 7.314, 9.705], [3.484, 3.305, 1.825], [1.43, 3.784, 5.85], [9.324, 2.246, 9.883], [3.253, 5.589, 7.6]], "O": [[7.875, 2.778, 2.804], [3.772, 1.925, 6.591], [2.197, 9.252, 10.918], [10.686, 2.806, 2.662], [7.727, 9.739, 1.927], [0.427, 5.173, 5.875], [2.031, 0.03, 8.004], [4.292, 5.823, 0.673], [2.633, 2.699, 8.909], [5.283, 8.976, 6.689], [2.772, 7.561, 2.165], [1.949, 5.846, 8.66], [7.383, 7.785, 4.114], [7.535, 4.769, 8.578], [8.233, 9.146, 6.797], [9.537, 9.692, 4.341], [3.799, 7.224, 7.132], [2.271, 4.493, 2.059], [5.063, 1.687, 9.44], [9.13, 4.594, 1.367], [6.719, 6.244, 0.685], [4.136, 0.605, 4.127], [3.996, 7.885, 4.442], [9.003, 6.315, 10.149], [5.18, 3.721, 2.264], [5.096, 8.661, 0.809], [5.094, 0.265, 1.61], [9.442, 2.062, 0.58], [3.522, 3.132, 0.119], [2.637, 9.314, 5.953], [4.406, 9.925, 8.946], [1.524, 6.444, 0.086], [6.155, 7.29, 9.012], [9.468, 9.614, 10.785], [7.781, 1.98, 9.126], [6.706, 10.332, 10.346], [6.748, 6.388, 6.3], [9.14, 6.188, 5.191], [3.03, 4.364, 6.376], [0.596, 0.389, 3.669], [10.509, 1.206, 9.092], [9.874, 3.882, 9.437], [9.049, 1.523, 6.599], [3.866, 7.485, 9.8], [2.841, 0.622, 10.465], [10.411, 9.876, 1.998], [6.825, 10.474, 4.682], [6.298, 2.86, 7.321], [6.999, 5.163, 3.974], [2.756, 1.663, 2.255], [9.73, 5.967, 7.745], [4.897, 4.868, 7.911], [6.254, 3.783, 10.681], [3.048, 9.973, 2.494], [2.082, 2.794, 4.477], [10.888, 10.435, 6.752], [0.917, 8.81, 3.906], [9.106, 7.568, 1.534], [1.73, 8.705, 8.605], [10.831, 7.841, 6.377], [0.859, 2.303, 6.792], [5.162, 3.19, 4.849], [6.592, 0.123, 7.568]], "Si": [[3.567, 2.003, 10.05], [9.064, 5.196, 8.992], [3.83, 0.369, 2.593], [10.346, 6.262, 6.253], [3.95, 8.368, 5.941], [7.535, 6.376, 4.871], [9.174, 9.115, 1.218], [10.962, 9.987, 3.522], [9.225, 3.067, 1.918]], "Sr": [[8.355, 8.534, 9.097], [1.139, 4.254, 10.306], [0.282, 0.094, 0.1]]}}, "structure_relaxed_by_dft": {"cubic_cell_side_angstrom": 11.012, "positions_angstrom": {"Al": [[5.693, 4.747, 0.901], [2.334, 1.665, 7.529], [2.589, 8.536, 3.623], [3.75, 2.062, 4.848], [2.618, 6.013, 1.378], [4.707, 8.222, 8.399], [10.535, 1.135, 7.279], [8.502, 6.095, 0.811], [7.53, 1.617, 7.344], [6.712, 9.919, 6.271], [6.439, 3.183, 9.118], [1.374, 9.558, 7.105], [5.278, 7.083, 10.871], [6.183, 10.077, 0.929], [1.067, 1.994, 3.254], [2.69, 10.122, 9.42], [6.438, 3.57, 3.558], [3.318, 8.834, 1.098], [4.772, 3.489, 6.623], [7.735, 9.403, 3.731], [5.731, 0.062, 9.108], [9.748, 9.204, 6.043], [6.345, 5.869, 7.854], [2.051, 7.292, 9.686], [3.473, 3.304, 1.84], [1.433, 3.777, 5.828], [9.301, 2.234, 9.853], [3.234, 5.574, 7.592]], "O": [[7.862, 2.771, 2.814], [3.772, 1.915, 6.586], [2.178, 9.221, 10.886], [10.672, 2.779, 2.657], [7.71, 9.718, 1.913], [0.425, 5.161, 5.839], [2.032, 0.023, 7.977], [4.281, 5.81, 0.695], [2.621, 2.699, 8.886], [5.276, 8.951, 6.678], [2.753, 7.548, 2.163], [1.92, 5.825, 8.638], [7.345, 7.782, 4.098], [7.509, 4.762, 8.57], [8.203, 9.12, 6.779], [9.503, 9.67, 4.332], [3.789, 7.201, 7.114], [2.258, 4.483, 2.09], [5.049, 1.684, 9.427], [9.117, 4.584, 1.368], [6.713, 6.237, 0.674], [4.14, 0.588, 4.114], [4.009, 7.859, 4.415], [9.0, 6.303, 10.124], [5.168, 3.699, 2.262], [5.078, 8.644, 0.797], [5.08, 0.272, 1.585], [9.424, 2.06, 0.574], [3.486, 3.125, 0.136], [2.632, 9.281, 5.919], [4.395, 9.897, 8.932], [1.515, 6.417, 0.095], [6.143, 7.276, 8.993], [9.468, 9.604, 10.749], [7.758, 1.974, 9.101], [6.703, 10.295, 10.307], [6.722, 6.354, 6.277], [9.11, 6.187, 5.159], [3.029, 4.356, 6.359], [0.611, 0.383, 3.692], [10.489, 1.201, 9.062], [9.852, 3.864, 9.406], [9.024, 1.522, 6.571], [3.849, 7.446, 9.77], [2.819, 0.618, 10.443], [10.389, 9.879, 1.995], [6.806, 10.472, 4.668], [6.284, 2.865, 7.305], [6.973, 5.16, 3.932], [2.742, 1.655, 2.254], [9.698, 5.945, 7.71], [4.875, 4.857, 7.914], [6.226, 3.768, 10.67], [3.033, 9.95, 2.484], [2.092, 2.765, 4.479], [10.862, 10.416, 6.728], [0.905, 8.772, 3.897], [9.107, 7.557, 1.526], [1.717, 8.676, 8.575], [10.805, 7.828, 6.364], [0.857, 2.3, 6.772], [5.159, 3.173, 4.841], [6.568, 0.132, 7.546]], "Si": [[3.55, 2.002, 10.033], [9.045, 5.183, 8.965], [3.823, 0.365, 2.578], [10.318, 6.251, 6.222], [3.953, 8.338, 5.917], [7.504, 6.367, 4.844], [9.165, 9.107, 1.211], [10.935, 9.962, 3.522], [9.21, 3.055, 1.921]], "Sr": [[8.343, 8.515, 9.08], [1.133, 4.228, 10.292], [0.301, 0.121, 0.107]]}}, "run_times": ["melt and quench on the learned potential PET-MAD-S 1.6 (with VASP's single points, to correct its pressure), 6 runs (102 to 103 atoms): 4,556 to 8,077 s each on 4 vCPUs (AMD EPYC).", "r²SCAN+rVV10 relaxation in VASP, 6 runs (102 to 103 atoms): 168 to 432 s each on 16 vCPUs (AMD EPYC, Intel Xeon).", "r²SCAN response to a field in VASP, 4 runs (102 to 103 atoms): 568 to 1,043 s each on 16 vCPUs (AMD EPYC, Intel Xeon).", "r²SCAN+rVV10 force constants in VASP, 4 runs (102 to 103 atoms): 429 to 568 s each on 16 vCPUs (AMD EPYC, Intel Xeon).", "r²SCAN+rVV10 elastic constants in VASP, 5 runs (102 to 103 atoms): 813 to 1,144 s each on 16 vCPUs (AMD EPYC, Intel Xeon).", "HSE06 levels in VASP, 4 runs (102 to 103 atoms): 90 to 200 s each on 16 vCPUs (AMD EPYC, Intel Xeon).", "r²SCAN optical spectrum in VASP, 4 runs (102 to 103 atoms): 273 to 689 s each on 16 vCPUs (AMD EPYC, Intel Xeon).", "r²SCAN+rVV10 elastic constants in VASP, with no result: 760 s on 16 vCPUs (Intel Xeon)."]}